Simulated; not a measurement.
{"formula": "Fr2Ag2ZrTe4", "space_group": "C222", "property": "electric field gradients and quadrupole couplings", "method": {"name": "r²SCAN+rVV10", "program": "dft", "known_error": "In our tests on 74 crystals, 83 quadrupole couplings of various elements lay typically 10% from the measured ones, and within 25% four times in five, though small ones can be far off."}, "notes": ["The gradients are for atoms at rest. Vzz is the tensor's principal value of largest size. A coupling is the size of eQVzz/h, for the isotope's tabulated quadrupole moment Q (Stone, IAEA, INDC(NDS)-0833, 2021). A site's number counts its element's sites in the structure's order.", "Spin–orbit coupling is left out, which can move the gradients at and beside Te. In our tests it moved some heavy elements' by next to nothing, and Bi's in Bi₂Se₃ by over half.", "We haven't compared a gradient at Fr with measurement, so the known error doesn't cover it.", "The remaining notes are on the crystal's structure and ground state.", "Nearly all the compounds of Fr from which the hull is built are copies of like elements' compounds, so a missing competing phase is likelier than usual.", "r²SCAN+rVV10 puts Cu's and Ag's filled d levels too high, so such a compound's gap is typically 0.6 to 1.1 eV too narrow, and can close."], "structure": {"cell": {"a": 6.577, "b": 15.437, "c": 6.575}, "sites": [["Fr", "4k", 0.25, 0.25, 0.2611], ["Ag", "2a", 0, 0, 0], ["Ag", "2c", 0.5, 0, 0.5], ["Zr", "2b", 0, 0.5, 0], ["Te", "8l", 0.2428, 0.3965, 0.7586]], "relaxed_in": "r²SCAN+rVV10", "starting_structure": "a guess, made by putting other elements into another crystal's structure, with its cell estimated from like compounds, by learned potentials and a fit to DFT's volumes"}, "values": {"sites": {"Fr": {"Vzz_1e21_V_per_m2": -8.53, "asymmetry": 0.23}, "Ag1": {"Vzz_1e21_V_per_m2": -2.87, "asymmetry": 0.74}, "Ag2": {"Vzz_1e21_V_per_m2": -2.87, "asymmetry": 0.76}, "Zr": {"Vzz_1e21_V_per_m2": -0.097, "asymmetry": 0.52, "Vzz_axis": "along a", "isotope": "91Zr", "quadrupole_coupling_size_MHz": 0.411, "highest_NQR_line_MHz": 0.118}, "Te": {"Vzz_1e21_V_per_m2": 15.5, "asymmetry": 0.73}}}, "ground_state": {"method": "r²SCAN+rVV10", "program": "dft", "energy_above_hull_meV_per_atom": 0, "magnetic_order": "none"}, "run_times": {"this_property": ["r²SCAN+rVV10 single point with electric field gradients (9 atoms, 120 k-points): 56 s on 4 vCPUs (Intel Xeon)."]}}